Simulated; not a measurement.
{"formula": "Sr2ZnTeO6", "space_group": "C2/m", "property": "band gap under pressure", "method": {"name": "r²SCAN, from cells of slightly less and more volume with the shape and atoms relaxed, at 0 K", "program": "dft", "known_error": "In our tests of r²SCAN on nine mostly stiff crystals without moments, the gap's dE/d ln V was on average 1.0 eV from the measured one and its dE/dP 7 meV per GPa, though a soft crystal's error per GPa can be many times that."}, "notes": ["The slopes leave out spin–orbit coupling, which can change them.", "The remaining notes are on the crystal's structure and ground state.", "The gap of an oxide of Zn, Cd, In or tetravalent Sn in r²SCAN is often half the real one."], "caution": "Some of these results are doubtful; see the notes after them.", "structure": {"cell": {"a": 9.711, "b": 5.612, "c": 5.671, "beta": 125.55}, "sites": [["Sr", "4i", 0.2501, 0, 0.7473], ["Zn", "2a", 0, 0, 0], ["Te", "2d", 0, 0.5, 0.5], ["O", "4i", 0.2598, 0, 0.2032], ["O", "8j", 0.03, 0.2588, 0.292]], "relaxed_in": "r²SCAN", "starting_structure": "a calculated one from the Open Quantum Materials Database"}, "values": {"gap_slope_with_pressure_meV_per_GPa": 51.9, "gap_slope_with_log_volume_eV": -7.31, "least_direct_gap_slope_with_log_volume_eV": -7.26, "hydrostatic_bulk_modulus_GPa": 141}, "ground_state": {"method": "r²SCAN", "program": "dft", "energy_above_hull_meV_per_atom": 6, "band_gap_eV": 2.42, "band_gap_with_spin_orbit_eV": 2.42, "magnetic_order": "none"}, "notes_on_the_results": {"notes": ["With 2% less and more volume (steps of 0.02 in ln V), and the shape and atoms relaxed, the pressure changes by +2.95 and −2.68 GPa, which is a bulk modulus of 141 GPa. Each 1% of volume changes a by 0.33%, b by 0.35% and c by 0.30%, and the angles too.", "The r²SCAN gap changes by +145 meV when squeezed and by −147 meV when stretched, so dE/d ln V is −7.31 eV and dE/dP is 51.9 meV per GPa.", "The least direct gap changes by +145 meV when squeezed and by −145 meV when stretched, so its dE/d ln V is −7.26 eV and its dE/dP is 51.5 meV per GPa.", "Its elastic constants didn't settle whether the structure is mechanically stable, and these results are for it with its symmetry kept."]}, "run_times": {"this_property": ["r²SCAN relaxation in a fixed cell, 7 runs (10 atoms, 300 k-points): from 5 s (1 step) to 14 s (4 steps) on 16 vCPUs (AMD EPYC), summing to 67 s.", "r²SCAN single point with band energies, 3 runs (10 atoms, 4×4×4 k-mesh): from 8 s (bands at 72 k-points) to 8 s (bands at 73 k-points) on 4 vCPUs (AMD EPYC), summing to 24 s.", "Together these used 19 vCPU-minutes."]}}